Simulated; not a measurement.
{"formula": "CsAgPb2Cl7", "space_group": "I-4m2", "property": "relaxed structure and formation energy", "method": {"name": "r²SCAN+rVV10", "program": "dft"}, "notes": ["A learned potential took the relaxation's first steps, and DFT finished it. No distortion of lower symmetry was looked for, except any that an order of spins or orbitals brings, so the crystal may be unstable against one.", "The values with spin–orbit coupling rest on a further run, with no atom moved. All the others leave it out. In our tests on four compounds of Pb, formation energies lay 0.12 eV per atom below measured enthalpies on average without the coupling, and 0.03 below with it.", "The hull is built from a list of measured and predicted phases of these elements, in the same method. Most of those were relaxed by a learned potential and then loosely by DFT, which in a few left the potential's cell as it was.", "In our tests the cohesive energies of 22 transition metals missed by 0.4 eV per atom on average, and a compound carries its elements' errors in proportion.", "Without spin–orbit coupling, which lowers free atoms of Tl, Pb, Bi and Po, the cohesive energy is too high.", "The states at the Fermi level are averaged over about 0.1 eV.", "A label such as Cl1 counts that element's sites, in the structure's order.", "The formation energy is relative to bcc Cs, fcc Ag, fcc Pb and Cl₂ molecules.", "Our list of phases has no other structure of this formula, so none was compared."], "caution": "Some of these results are doubtful; see the notes after them.", "values": {"formation_energy_eV_per_atom": -1.332, "energy_above_hull_meV_per_atom": 109, "cohesive_energy_eV_per_atom": 3.09, "band_gap_eV": 0.0, "states_at_fermi_level_per_eV_per_atom": 0.3, "unenhanced_sommerfeld_coefficient_mJ_per_K2_per_mol_of_atoms": 0.71, "density_g_per_cm3": 4.59, "volume_Å3_per_atom": 29.74, "magnetic_order": "none", "formation_energy_with_spin_orbit_eV_per_atom": -1.279, "band_gap_with_spin_orbit_eV": 0.0, "states_at_fermi_level_with_spin_orbit_per_eV_per_atom": 0.3, "dimensions_of_bonding": 3, "is_polar": false, "nearest_neighbours_Å": {"Ag–Cl": 2.73, "Pb–Cl": 2.73, "Cs–Cl": 3.69}, "neighbours": {"Cs": "12 Cl (4 at 3.69, 4 at 3.82 and 4 at 3.86 Å) [CsCl₁₂ cuboctahedron]", "Ag": "6 Cl (4 at 2.73 and 2 at 2.81 Å) [AgCl₆ octahedron]", "Pb": "6 Cl at 2.73 to 2.83 Å [PbCl₆ octahedron, angles 83 to 97°]", "Cl1": "2 Pb at 2.83 Å (180° apart) and 4 Cs at 3.86 Å", "Cl2": "2 Ag at 2.73 Å and 1 Pb at 2.73 Å", "Cl3": "2 Pb at 2.74 Å, 1 Ag at 2.81 Å and 2 Cs at 3.82 Å", "Cl4": "2 Pb at 2.76 Å (165° apart) and 2 Cs at 3.69 Å"}, "shortest_distances_of_other_pairs_Å": {"Ag–Pb": 3.8}, "lowest_mixture_of_other_formulas": [{"formula": "PbCl2", "space_group": "Pnma", "share_of_atoms": 0.545, "formation_energy_eV_per_atom": -1.464, "structure_is_from": "the Materials Project"}, {"formula": "CsAgCl3", "space_group": "I4/mmm", "share_of_atoms": 0.455, "formation_energy_eV_per_atom": -1.413, "structure_is_from": "the Materials Project"}], "energy_above_that_mixture_meV_per_atom": 109}, "structure": {"cell": {"a": 5.466, "c": 21.901}, "sites": [["Cs", "2a", 0, 0, 0], ["Ag", "2c", 0, 0.5, 0.25], ["Pb", "4e", 0, 0, 0.3707], ["Cl", "2b", 0, 0, 0.5], ["Cl", "4e", 0, 0, 0.2459], ["Cl", "4f", 0, 0.5, 0.1217], ["Cl", "4f", 0, 0.5, 0.6131]], "relaxed_in": "r²SCAN+rVV10", "before_relaxation": {"source": "a calculated one from the Alexandria database", "space_group": "I-4m2", "cell": {"a": 5.546, "c": 23.163}, "sites": [["Cs", "2a", 0, 0, 0], ["Ag", "2c", 0, 0.5, 0.25], ["Pb", "4e", 0, 0, 0.3749], ["Cl", "2b", 0, 0, 0.5], ["Cl", "4e", 0, 0, 0.2552], ["Cl", "4f", 0, 0.5, 0.1258], ["Cl", "4f", 0, 0.5, 0.6074]]}}, "notes_on_the_results": {"notes": ["Through its 6 Cl, Ag shares edges with 4 Pb, and corners with 4 Ag (Ag–Cl–Ag 176°). Through its 6 Cl, Pb shares edges with 2 Ag, and corners with 5 Pb (Pb–Cl–Pb 165 to 180°). That count leaves out Cs.", "No lower state came from starting with parallel or opposed spins.", "Its Fermi level lies about 0.8 eV below a gap of about 2.6 eV, with 1 hole between them for every 11 atoms.", "In our runs, under 1% of the halogen-rich crystals that began from a measured structure were metals without moments. So the real crystal may distort, split its valences or take moments, and have a gap, though HSE06 seldom opened one in such a metal's own structure."], "on_the_method": {"known_error": "On compounds with a large volume per atom in our tests, it missed measured formation enthalpies by 0.06 eV per atom and volumes by 1.7% on average. Its competing phases and elements may have used any of our builds. Put on one zero, their energies agreed within 0.13 meV per atom in nine of ten, but about one magnetic run in fifty ended in another state."}}, "run_times": {"relaxation_and_ground_state": ["The learned potential PET-MAD, first guess at the structure, which DFT may not use (11 atoms): 14 s on 4 vCPUs (AMD EPYC).", "r²SCAN+rVV10 single point, 5 runs (11 atoms): from 19 s (100 k-points, light settings) to 35 s (100 k-points, spin-polarised, light settings) on 4 vCPUs (Intel Xeon), summing to 2.2 min.", "r²SCAN+rVV10 single point, 3 runs: from 12 s (11 atoms, 392 k-points) to 22 s (22 atoms, 64 k-points, spin-polarised, light settings) on 16 vCPUs (Intel Xeon), summing to 51 s.", "r²SCAN+rVV10 relaxation (11 atoms, 147 k-points, 6 steps): 14 s on 16 vCPUs (Intel Xeon).", "r²SCAN+rVV10 single point with band energies (11 atoms, 147 k-points, bands at 92 k-points): 18 s on 16 vCPUs (Intel Xeon).", "r²SCAN+rVV10 single point with density of states (11 atoms, 64 k-points, 512-point k-mesh for the density of states): 14 s on 16 vCPUs (Intel Xeon).", "r²SCAN+rVV10+SOC single point with density of states (11 atoms, 64 k-points, 512-point k-mesh for the density of states): 43 s on 16 vCPUs (Intel Xeon).", "Together these used 47 vCPU-minutes."]}}